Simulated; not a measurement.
{"formula": "Ca2SnBiN", "space_group": "P4/mmm", "property": "electric field gradients and quadrupole couplings", "method": {"name": "r²SCAN", "program": "dft", "known_error": "In our tests on 74 crystals, 83 quadrupole couplings of various elements lay typically 10% from the measured ones, and within 25% four times in five, though small ones can be far off."}, "notes": ["The gradients are for atoms at rest. Vzz is the tensor's principal value of largest size. A coupling is the size of eQVzz/h, for the isotope's tabulated quadrupole moment Q (Stone, IAEA, INDC(NDS)-0833, 2021, and for Bi arXiv:2503.19488). The gradients are calculated with harder PAW data than usual, which can change the gradients at elements other than Bi by about a tenth.", "Spin–orbit coupling is left out, which can move the gradients at and beside Sn and Bi. In our tests it moved some heavy elements' by next to nothing, and Bi's in Bi₂Se₃ by over half."], "caution": "Some of these results are doubtful; see the notes after them.", "values": {"sites": {"Ca": {"Vzz_1e21_V_per_m2": -7.23, "asymmetry": 0.14, "isotope": "43Ca", "quadrupole_coupling_size_MHz": 7.13, "highest_NQR_line_MHz": 1.53}, "Sn": {"Vzz_1e21_V_per_m2": -2.67, "asymmetry": 0.0}, "Bi": {"Vzz_1e21_V_per_m2": -52.6, "asymmetry": 0.0, "Vzz_axis": "along c", "isotope": "209Bi", "quadrupole_coupling_size_MHz": 537, "highest_NQR_line_MHz": 89.5}, "N": {"Vzz_1e21_V_per_m2": 6.78, "asymmetry": 0.0, "isotope": "14N", "quadrupole_coupling_size_MHz": 3.35, "highest_NQR_line_MHz": 2.51}}}, "structure": {"cell": {"a": 4.953, "c": 4.694}, "sites": [["Ca", "2e", 0, 0.5, 0.5], ["Sn", "1a", 0, 0, 0], ["Bi", "1c", 0.5, 0.5, 0], ["N", "1b", 0, 0, 0.5]], "relaxed_in": "r²SCAN", "starting_structure": "a calculated one from the Alexandria database"}, "ground_state": {"method": "r²SCAN", "program": "dft", "energy_above_hull_meV_per_atom": 118, "magnetic_order": "none"}, "notes_on_the_results": {"notes": ["By Löwdin's projections, Bi's p orbital along the axis of Vzz holds 1.43 electrons, and the two across it 1.17 each on average. These counts move charge from anions to cations, so they compare only between sites with like neighbours, and to about 0.03 electron. In our tests such counts followed large changes of a gradient, but not always those of about 10%.", "At Ca, Sn and N, a coarser mesh of k-points may change the gradient by up to a quarter, or by 0.04 × 10²¹ V/m² where it is small."]}, "run_times": {"this_property": ["r²SCAN single point with electric field gradients, 2 runs (5 atoms, 800 eV cutoff): 38 s (1,600 k-points) and 70 s (3,528 k-points) on 4 vCPUs (Intel Xeon).", "r²SCAN single point (5 atoms, 700 k-points): 13 s on 4 vCPUs (Intel Xeon).", "Together these used 8.1 vCPU-minutes."]}}